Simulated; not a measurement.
{"formula": "HfVF6", "space_group": "Fm-3m", "property": "surface energy and band edges", "of": {"face": "(2 1 0)", "termination": "F (out of HfVF4), with half a plane of F at 0.89 Å, HfVF3 (out of HfVF4) at 1.79 Å and 2 F at 2.70 Å beneath it as cut"}, "method": {"name": "r²SCAN+U (U = 1 eV on V) on a slab", "program": "dft"}, "notes": ["The cut isn't flat, but goes round some atoms.", "The cut breaks 8.1 V–F (2.07 Å) bonds per nm², for the two new faces together.", "With a U, the d or f electrons at a face may have several states, and no other was sought.", "The slab is bare and stoichiometric. A learned potential (PET-OMat) chose its cut and starting positions, from which r²SCAN+U relaxed it.", "The values leave out spin–orbit coupling.", "The remaining notes are on the crystal's structure and ground state.", "In our tests on five chlorides and bromides, the gap in r²SCAN with a U was up to 1.5 eV too narrow. We have tested no fluoride, whose gap may be several eV too narrow.", "r²SCAN+U can choose the wrong magnetic order, or give one to a crystal that really has none."], "caution": "Some of these results are doubtful; see the notes after them.", "values": {"surface_energy_J_per_m2": null, "ionisation_energy_eV": null, "electron_affinity_eV": null}, "structure": {"cell": {"a": 8.143}, "sites": [["Hf", "4a", 0, 0, 0], ["V", "4b", 0.5, 0.5, 0.5], ["F", "24e", 0.2456, 0, 0]], "relaxed_in": "r²SCAN+U (U = 1 eV on V)", "starting_structure": "a measured one from the Crystallography Open Database", "slab": {"atoms": 48, "thickness_A": 10.9, "surface_cell": {"a": 8.14, "b": 9.97, "gamma": 65.9}}}, "ground_state": {"method": "r²SCAN+U", "program": "dft", "energy_above_hull_meV_per_atom": 0, "magnetic_order": "antiferromagnetic"}, "notes_on_the_results": {"notes": ["More than 3.5 Å below the face, neighbouring atoms move 0.7 Å against each other as the slab relaxes, so it may no longer be a piece of this crystal. So its figures are unreliable, and none is given as a value."], "on_the_method": {"known_error": "None applies, since it gives no value."}}, "run_times": {"this_property": ["The learned potential PET-OMat, first guess at the structure, which DFT may not use (16 atoms): 11 s on 4 vCPUs (AMD EPYC).", "The learned potential PET-OMat, screening and relaxations of candidate slabs, 3 runs (at most 96 atoms): from 1.7 min (1 face) to 6.7 min (8 faces) on 16 vCPUs (AMD EPYC), summing to 12 min.", "r²SCAN+U relaxation in a fixed cell, 4 runs (spin-polarised, cell with vacuum): from 23 s (32 atoms, 9 k-points, 4 steps) to 1.9 min (48 atoms, 4 k-points, 12 steps) on 16 vCPUs (AMD EPYC), summing to 3.6 min.", "r²SCAN+U single point, 4 runs (spin-polarised, cell with vacuum): from 19 s (32 atoms, 16 k-points) to 54 s (48 atoms, 12 k-points) on 16 vCPUs (AMD EPYC), summing to 2.5 min.", "r²SCAN+U single point, 4 runs (spin-polarised): from 14 s (16 atoms, 48 k-points) to 38 s (32 atoms, 9 k-points, cell with vacuum) on 4 vCPUs (AMD EPYC), summing to 95 s.", "r²SCAN+U single point with band energies (48 atoms, 16 k-points, bands at 17 k-points, spin-polarised, cell with vacuum): 59 s on 16 vCPUs (AMD EPYC).", "r²SCAN+U single point with band energies (16 atoms, 32 k-points, bands at 1 k-point, spin-polarised): 11 s on 4 vCPUs (AMD EPYC).", "HSE06 single point with band energies (16 atoms, 32 k-points, bands at 2 k-points, spin-polarised): 75 s on 16 vCPUs (Intel Xeon Platinum 8488C).", "HSE06 single point (32 atoms, 9 k-points, spin-polarised, cell with vacuum): 2.2 min on 16 vCPUs (AMD EPYC).", "Together these used 6.1 vCPU-hours.", "These runs were for 3 cuts of its faces together."]}}